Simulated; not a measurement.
{"formula": "AuSe", "space_group": "C2/m", "property": "relaxed structure and ground state", "method": {"name": "rVV10", "program": "VASP 6.6.1", "in_general": "The crystal is relaxed with density functional theory in VASP, a plane-wave PAW code, using rVV10, a nonlocal van der Waals functional, with spin. DFT starts from a learned potential's guess (PET-MAD or PET-OMat) where that lies near the starting structure, and from the starting structure too where the guess goes far. A few collinear magnetic orders are tried wherever a moment survives, and the relaxation keeps the starting symmetry unless such an order lowers it. All this is at 0 K, for perfectly ordered crystals, without zero-point energy, spin–orbit coupling or a Hubbard U. VASP gives the energies, forces and stresses, and our own optimiser moves the atoms and the cell, with the stress corrected for the finite cutoff.", "caveats": ["Another known form has the same space group, so a measurement may be of that."]}, "structure": {"cell": {"a": 8.157, "b": 3.798, "c": 6.609, "beta": 107.23}, "sites": [["Au", "2a", 0, 0, 0], ["Au", "2d", 0, 0.5, 0.5], ["Se", "4i", 0.164, 0, 0.736]], "relaxed_in": "rVV10", "starting_structure": "a measured one from the Crystallography Open Database", "before_relaxation": {"space_group": "C2/m", "cell": {"a": 8.355, "b": 3.663, "c": 6.262, "beta": 106.03}, "sites": [["Au", "2a", 0, 0, 0], ["Au", "2d", 0, 0.5, 0.5], ["Se", "4i", 0.162, 0, 0.732]]}}, "values": {"volume_Å3_per_atom": 24.45, "density_g_per_cm3": 9.37, "formation_energy_eV_per_atom": -0.064, "band_gap_eV": 0.0, "magnetic_order": "none"}, "measured": ["Measured at an unlisted temperature: a = 8.355 Å, b = 3.663 Å, c = 6.262 Å and β = 106.03° (Rabenau and Schulz, Journal of the Less Common Metals, 1976; COD 1510294). The relaxed volume is 6.2% larger. In the measured cell, the relaxed fractional coordinates put every atom within 0.03 Å of its measured place."], "notes_on_the_results": {"notes": ["Relaxed AuSe: space group C2/m, 4 atoms in the primitive cell, 24.45 Å³ per atom, 9.37 g/cm³", "Neighbours: Au1 has 6 Se (2 at 2.49 and 4 at 3.37 Å, the nearest two 180° apart). Au2 has 4 Se at 2.57 Å [AuSe₄ square, angles 85 to 95°]. Se has 5 Au (1 at 2.49, 2 at 2.57 and 2 at 3.37 Å). The shortest Au–Au distance is 3.80 Å.", "The strongest bonds, judged by their lengths, form layers, and the shortest contact between those is Au–Se at 3.37 Å.", "Formation energy: −0.064 eV per atom, from fcc Au (space group Fm-3m) and trigonal Se (space group P3_121).", "Magnetism: no moments. No lower state came from starting with parallel spins.", "Band gap (rVV10): none, as the valence and conduction bands overlap, by at least 0.40 eV. The density of states at the Fermi level, averaged over about 0.1 eV, is 0.13 per eV per atom."]}, "run_times": {"this_calculation": ["VASP, rVV10 single point, 3 runs (4 atoms, light settings): from 31 s (240 k-points) to 64 s (240 k-points, spin-polarised) on 16 vCPUs, summing to 2.1 min.", "The learned potential PET-OMat, finite-difference Hessian to precondition DFT's relaxation, 3 runs (4 atoms): 8 to 10 s each on 4 vCPUs (AMD EPYC), summing to 28 s.", "VASP, rVV10 relaxation, 3 runs (4 atoms): from 2.6 min (240 k-points, 4 steps) to 6.4 min (1,152 k-points, 3 steps) on 16 vCPUs (Intel Xeon), summing to 12 min.", "VASP, rVV10 single point with band energies (4 atoms, 480 k-points, bands at 1,559 k-points): 7.9 min on 16 vCPUs (Intel Xeon).", "Together these used 6.0 vCPU-hours."]}}